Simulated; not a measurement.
{"formula": "Ni5Rh2Ir", "space_group": "I4/mmm", "property": "relaxed structure and formation energy", "method": {"name": "r²SCAN", "program": "dft", "known_error": "On magnetic metals in our tests, it missed measured formation enthalpies by 0.08 eV per atom and volumes by 2% on average. Its competing phases and elements may have used any of our builds. Put on one zero, their energies agreed within 0.13 meV per atom in nine of ten, but about one magnetic run in fifty ended in another state."}, "notes": ["A learned potential took the relaxation's first steps, and DFT finished it. No distortion of lower symmetry was looked for, except any that an order of spins or orbitals brings, so the crystal may be unstable against one.", "The values with spin–orbit coupling rest on a further run, with no atom moved and the spins started along c. All the others leave it out.", "The hull is built from a list of measured and predicted phases of these elements, in the same method. Most of those were relaxed by a learned potential and then loosely by DFT, which in a few left the potential's cell as it was.", "In our tests the cohesive energies of 22 transition metals missed by 0.4 eV per atom on average, and a compound carries its elements' errors in proportion.", "The states at the Fermi level are averaged over about 0.1 eV.", "A label such as Ni1 counts that element's sites, in the structure's order.", "The formation energy is relative to ferromagnetic fcc Ni, fcc Rh and fcc Ir.", "Our list of phases has no other structure of this formula, so none was compared.", "The magnetic orders were compared without spin–orbit coupling, which is strong on Rh, and can change which is lowest.", "r²SCAN can give a metal moments that are too large, or that the real one lacks, and can choose the wrong order."], "values": {"formation_energy_eV_per_atom": 0.034, "energy_above_hull_meV_per_atom": 44, "cohesive_energy_eV_per_atom": 5.12, "band_gap_eV": 0.0, "states_at_fermi_level_per_eV_per_atom": 1.21, "unenhanced_sommerfeld_coefficient_mJ_per_K2_per_mol_of_atoms": 2.85, "density_g_per_cm3": 11.89, "volume_Å3_per_atom": 12.07, "magnetic_order": "ferromagnetic", "kind_of_order_is_decided_in_this_method": true, "net_moment_μB_per_formula_unit": 6.39, "formation_energy_with_spin_orbit_eV_per_atom": 0.026, "band_gap_with_spin_orbit_eV": 0.0, "states_at_fermi_level_with_spin_orbit_per_eV_per_atom": 1.18, "dimensions_of_bonding": 3, "is_polar": false, "nearest_neighbours_Å": {"Ni–Ir": 2.57, "Ni–Ni": 2.57, "Ni–Rh": 2.57}, "neighbours": {"Ni1": "8 Ni at 2.57 Å and 4 Rh at 2.59 Å [cuboctahedron]", "Ni2": "6 Ni (2 at 2.57 and 4 at 2.59 Å), 4 Rh at 2.57 Å and 2 Ir at 2.57 Å [cuboctahedron]", "Rh": "10 Ni (8 at 2.57 and 2 at 2.59 Å) and 2 Ir at 2.59 Å [cuboctahedron]", "Ir": "8 Ni at 2.57 Å and 4 Rh at 2.59 Å [cuboctahedron]"}, "shortest_distances_of_other_pairs_Å": {"Rh–Rh": 3.61}, "lowest_mixture_of_other_formulas": [{"formula": "Ni", "share_of_atoms": 0.625}, {"formula": "Rh2Ir", "space_group": "Immm", "share_of_atoms": 0.375, "formation_energy_eV_per_atom": -0.025, "structure_is_from": "Alexandria"}], "energy_above_that_mixture_meV_per_atom": 44}, "structure": {"cell": {"a": 5.172, "c": 7.223}, "sites": [["Ni", "2a", 0, 0, 0], ["Ni", "8f", 0.25, 0.25, 0.25], ["Rh", "4c", 0, 0.5, 0], ["Ir", "2b", 0, 0, 0.5]], "relaxed_in": "r²SCAN", "before_relaxation": {"source": "a calculated one from the Alexandria database", "space_group": "I4/mmm", "cell": {"a": 5.235, "c": 7.198}, "sites": [["Ni", "2a", 0, 0, 0], ["Ni", "8f", 0.25, 0.25, 0.25], ["Rh", "4c", 0, 0.5, 0], ["Ir", "2b", 0, 0, 0.5]]}}, "run_times": {"relaxation_and_ground_state": ["The learned potential PET-OMat, first guess at the structure, which DFT may not use (8 atoms): 8 s on 4 vCPUs (Intel Xeon).", "r²SCAN single point, 13 runs (8 atoms): from 12 s (7×7×7 k-mesh, light settings) to 47 s (10×10×10 k-mesh, spin-polarised) on 4 vCPUs (Intel Xeon), summing to 5.0 min.", "r²SCAN relaxation, 2 runs (8 atoms, spin-polarised): 7 s (384 k-points, 6 steps) and 22 s (10×10×10 k-mesh, 5 steps) on 16 vCPUs.", "r²SCAN relaxation (8 atoms, 384 k-points, 6 steps): 22 s on 4 vCPUs (Intel Xeon).", "r²SCAN single point with band energies (8 atoms, 10×10×10 k-mesh, bands at 215 k-points, spin-polarised): 12 s on 16 vCPUs (AMD EPYC).", "r²SCAN single point with density of states (8 atoms, 6×6×6 k-mesh, 12×12×12 k-mesh for the density of states, spin-polarised): 8 s on 16 vCPUs (AMD EPYC).", "r²SCAN+SOC single point with density of states (8 atoms, 6×6×6 k-mesh, 12×12×12 k-mesh for the density of states): 31 s on 16 vCPUs (Intel Xeon).", "Together these used 44 vCPU-minutes."]}}